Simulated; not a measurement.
{"material": "amorphous SiO₂/largely crystalline HfO₂ with an oxide layer of 75% Ti and 25% Y", "family": "dipole layers between amorphous silica and largely crystalline hafnia", "design": {"dopant": "Ti", "codopant": "Y", "share": 25}, "added_cations_1e14_per_cm2": {"Ti": 5.44, "Y": 1.81}, "method": "Learned potentials made this structure. NEP89 quenched the two films, and PET-MAD relaxed them, and then, with every mass set to 25 u, melted the middle of the stack at 5000 K, held it at 3200 K for 4.5 ps, cooled it to 1400 K in 9 ps and then to 100 K, and relaxed it. r²SCAN at 500 eV (PAW, Γ point, dipole correction) then relaxed it for up to 12 steps, towards 0.12 eV/Å. Atoms tagged 0 stayed where the potentials put them, and those tagged 2 moved as one body. The undoped stacks' and crystalline oxides' values were calculated beforehand in the DFT code, with the same PAW files. A threshold shift is the vacuum step of a blank, which is the same stack with a layer of HfO₂, less this stack's.", "check_against_measurements": "This method missed its check: for six elements, differences between mean shifts were 0.32 V off, where 0.25 was allowed and predicting no change gives 0.44. That supports a large change's direction, and not its size. The other quantities are unchecked. Measured with Ti alone, in other stacks: about +0.25 V for 1 nm of its oxide (Maeng et al., Applied Physics Letters 96, 082905, 2010). Measured with Y alone, in other stacks: −0.14 V for 0.1 nm of its oxide, and −0.22 V for 0.7 nm (Zheng et al., IEEE Transactions on Electron Devices, 2022).", "limits": "There is no silicon channel, gate metal or fixed charge, and the layer was put at the interface by hand. The potentials have no explicit long-range electrostatics. PET-MAD's energies favour large dipoles more than r²SCAN's do, so it probably exaggerates differences between layers. The slab's free faces can set its gap. The melt's height is fixed by an assumed volume for each oxide, which the added thickness mostly repeats.", "note": "This is one small glass. Its step scatters from glass to glass by 0.6 to 1.2 V, depending on the layer, so only the mean of many is a prediction. A state's shares are as the DFT code divides it among the atoms, and another division would give other shares.", "zero_of_the_shifts": "The blank only adds HfO₂ to HfO₂, which should shift nothing, yet its vacuum step lies 0.26 ± 0.05 V from that of the stack with no layer, for an unknown cause. So the zero of these shifts is unsure by about that much, and those from the blank were mostly more negative than the measured ones. This layer's mean shift is negative from the blank and positive from the stack with no layer, so the calculation doesn't show which way it moves a threshold.", "threshold_shift_of_all_cells_V": {"mean": -0.105, "standard_error": 0.063, "cells": 127, "mean_from_the_stack_with_no_layer": 0.158}, "r2SCAN": {"vacuum_step_hafnia_less_silica_eV": -0.94, "slab_gap_eV": 3.365, "highest_filled_state_shares": {"O": 0.95, "Si": 0.0, "Hf": 0.04, "Y": 0.0, "Ti": 0.0}, "lowest_empty_state_shares": {"O": 0.19, "Si": 0.01, "Hf": 0.03, "Y": 0.0, "Ti": 0.77}, "threshold_shift_V": -0.89, "largest_force_left_eV_per_angstrom": 0.094, "dopants": {"Ti": {"effective_coordination_number": 4.2, "oxygen_bond_angstrom": 1.859, "share_of_its_oxygens_on_Si": 0.3, "share_of_its_oxygens_on_Hf": 0.48}, "Y": {"effective_coordination_number": 6.1, "oxygen_bond_angstrom": 2.331, "share_of_its_oxygens_on_Si": 0.21, "share_of_its_oxygens_on_Hf": 0.57}}, "Si_O_Si_bridges": 44, "oxygens_on_one_Si": 8, "O_O_bonds": 0}, "structure_from_the_learned_potentials": {"cell_angstrom": [10.5, 10.5, 29.0], "elements": "O O Si O O Si O O O O Si Si O Si O O Si Si Si O Si O O O Si Si O O O O Si Si O O O O Si O O O O O Si O Si Si O Si O O O O Si O O O O O O O O Si O Si Si Si O O Si O O O O O Hf O O O O O O Hf Hf Hf Hf O Hf Hf O O O O O O O Hf O Hf O O O O O O Hf O Hf Hf O O Hf O Hf O O O O O Hf Hf Hf O O Hf O O O Hf O O O Hf Hf O O Hf O O O O Hf Hf O O Y O O O Ti O O O O O Ti Ti O Y Ti O Ti O O O O O Ti", "tags": "10011100110111100111001010010100011010000001010000110001011001111111010121122121211112211111222221211221122211222122111111112222111221221211222211111111111111111111111", "positions_angstrom": [[7.02, 5.422, 11.089], [4.109, 6.675, 7.442], [1.584, 4.051, 7.965], [3.474, 3.354, 11.614], [7.074, 2.992, 11.47], [2.823, 6.371, 11.408], [2.352, 7.379, 5.689], [8.678, 5.124, 7.582], [5.208, 1.236, 10.27], [8.705, 3.603, 9.657], [1.629, 8.667, 6.41], [8.075, 4.2, 11.019], [10.124, 6.502, 13.665], [2.159, 8.728, 9.533], [9.473, 9.929, 11.927], [1.655, 8.47, 8.036], [7.398, 9.168, 8.498], [5.774, 8.095, 12.636], [0.189, 8.929, 11.591], [2.661, 8.257, 15.252], [3.836, 0.393, 6.267], [2.869, 3.189, 7.497], [4.789, 9.354, 13.107], [0.127, 3.354, 7.801], [4.12, 3.281, 13.066], [7.943, 5.652, 6.218], [7.91, 9.407, 5.398], [2.394, 7.267, 10.14], [6.96, 10.434, 7.578], [3.504, 9.613, 9.795], [5.672, 6.67, 7.862], [6.789, 10.482, 5.958], [5.194, 10.15, 5.717], [2.602, 1.544, 9.975], [5.845, 7.146, 13.932], [5.534, 3.272, 6.624], [2.12, 2.843, 10.831], [0.074, 8.82, 5.922], [6.182, 8.06, 8.558], [6.534, 6.389, 6.531], [7.602, 4.289, 5.346], [2.514, 9.981, 6.015], [3.943, 3.288, 6.268], [7.326, 8.588, 12.486], [9.007, 8.393, 6.124], [7.92, 9.762, 11.582], [3.984, 0.674, 7.873], [2.973, 6.073, 6.436], [8.116, 2.613, 7.249], [3.692, 1.853, 5.513], [3.24, 7.309, 12.652], [1.708, 3.945, 9.658], [9.042, 3.619, 8.097], [3.614, 4.779, 5.614], [7.008, 1.477, 5.313], [5.542, 7.457, 11.14], [8.846, 6.849, 5.572], [1.472, 5.56, 11.902], [9.375, 4.786, 11.815], [8.65, 8.45, 7.723], [5.913, 5.393, 8.83], [3.859, 0.676, 9.483], [1.208, 9.056, 12.841], [10.405, 6.013, 12.152], [6.113, 1.706, 11.549], [5.629, 5.948, 10.469], [7.3, 0.84, 15.119], [4.104, 5.509, 10.836], [7.038, 2.917, 6.083], [7.765, 9.587, 9.983], [1.665, 5.462, 7.187], [7.087, 0.549, 12.023], [0.499, 5.859, 23.681], [6.451, 7.511, 17.912], [2.577, 4.089, 19.492], [8.139, 7.6, 21.672], [5.418, 0.605, 21.867], [5.458, 5.65, 16.276], [8.183, 2.348, 23.626], [4.069, 9.22, 19.938], [0.493, 2.359, 23.686], [5.287, 9.355, 18.274], [2.666, 7.592, 19.61], [0.01, 5.798, 18.328], [5.346, 5.724, 18.398], [0.492, 9.361, 23.687], [6.891, 4.099, 23.253], [7.891, 7.552, 19.57], [9.293, 9.421, 20.042], [4.039, 0.523, 18.048], [3.822, 7.423, 17.826], [6.803, 5.838, 19.811], [8.139, 4.097, 21.668], [8.183, 9.345, 23.632], [5.418, 4.104, 21.863], [1.641, 7.61, 23.258], [0.168, 0.607, 21.87], [2.582, 0.619, 19.502], [2.889, 7.616, 21.671], [3.992, 4.109, 17.996], [9.058, 0.212, 17.695], [8.139, 0.596, 21.674], [5.418, 7.608, 21.865], [9.251, 2.246, 19.883], [5.259, 2.352, 18.267], [0.166, 7.609, 21.871], [4.303, 2.355, 22.153], [6.889, 7.6, 23.256], [6.725, 2.233, 19.754], [6.482, 4.029, 18.117], [1.639, 0.609, 23.261], [8.188, 5.844, 23.627], [9.554, 2.354, 22.155], [4.03, 2.362, 19.953], [5.742, 2.353, 23.681], [2.934, 9.361, 23.631], [8.136, 6.007, 15.615], [1.538, 2.351, 19.53], [7.956, 4.002, 19.529], [0.08, 9.319, 18.478], [6.58, 7.282, 15.726], [1.213, 0.384, 17.939], [1.348, 7.724, 18.012], [7.945, 0.633, 19.53], [2.89, 4.107, 21.668], [2.939, 5.86, 23.622], [2.937, 2.362, 23.629], [9.556, 5.853, 22.154], [1.489, 5.88, 19.797], [9.286, 7.623, 18.113], [4.042, 5.888, 19.998], [9.552, 9.356, 22.158], [6.888, 0.6, 23.258], [6.773, 9.333, 19.662], [5.746, 5.853, 23.677], [4.306, 5.856, 22.149], [9.288, 5.848, 20.029], [0.168, 4.104, 21.869], [1.322, 4.289, 17.873], [1.511, 9.342, 19.938], [1.644, 4.107, 23.256], [4.302, 9.357, 22.156], [5.741, 9.352, 23.684], [2.889, 0.614, 21.674], [5.04, 0.649, 14.82], [2.896, 5.415, 15.785], [2.829, 0.297, 14.125], [0.925, 9.469, 10.267], [7.662, 10.244, 16.344], [5.828, 9.321, 16.133], [5.146, 1.966, 12.888], [1.199, 2.338, 12.097], [3.015, 2.957, 14.223], [6.558, 0.565, 17.836], [9.51, 7.01, 15.274], [2.88, 8.899, 13.559], [0.436, 6.428, 16.258], [0.198, 2.396, 17.658], [2.349, 6.975, 16.438], [4.928, 2.527, 16.123], [4.361, 4.298, 15.64], [10.171, 7.4, 11.306], [9.255, 4.198, 18.003], [4.912, 4.442, 13.84], [0.632, 2.007, 15.327], [8.37, 8.585, 15.58], [1.612, 1.757, 13.93]]}, "structure_after_r2SCAN": {"cell_angstrom": [10.5, 10.5, 29.0], "elements": "O O Si O O Si O O O O Si Si O Si O O Si Si Si O Si O O O Si Si O O O O Si Si O O O O Si O O O O O Si O Si Si O Si O O O O Si O O O O O O O O Si O Si Si Si O O Si O O O O O Hf O O O O O O Hf Hf Hf Hf O Hf Hf O O O O O O O Hf O Hf O O O O O O Hf O Hf Hf O O Hf O Hf O O O O O Hf Hf Hf O O Hf O O O Hf O O O Hf Hf O O Hf O O O O Hf Hf O O Y O O O Ti O O O O O Ti Ti O Y Ti O Ti O O O O O Ti", "tags": "10011100110111100111001010010100011010000001010000110001011001111111010121122121211112211111222221211221122211222122111111112222111221221211222211111111111111111111111", "positions_angstrom": [[6.64, 4.758, 11.153], [4.109, 6.675, 7.442], [1.584, 4.051, 7.965], [3.448, 3.225, 11.626], [7.37, 2.431, 11.482], [2.684, 6.116, 11.26], [2.352, 7.379, 5.689], [8.678, 5.124, 7.582], [5.318, 0.992, 10.181], [8.672, 3.545, 9.638], [1.629, 8.667, 6.41], [7.996, 3.882, 11.055], [10.261, 6.238, 13.657], [2.123, 8.634, 9.551], [9.442, 9.73, 12.001], [1.655, 8.47, 8.036], [7.398, 9.168, 8.498], [5.889, 7.607, 12.58], [0.176, 8.745, 11.646], [2.713, 7.761, 15.176], [3.836, 0.393, 6.267], [2.869, 3.189, 7.497], [4.882, 8.795, 13.107], [0.127, 3.354, 7.801], [4.127, 2.913, 13.019], [7.943, 5.652, 6.218], [7.91, 9.407, 5.398], [2.275, 7.137, 10.087], [6.96, 10.434, 7.578], [3.508, 9.468, 9.773], [5.672, 6.67, 7.862], [6.789, 10.482, 5.958], [5.194, 10.15, 5.717], [2.677, 1.408, 9.97], [6.012, 6.539, 13.761], [5.534, 3.272, 6.624], [2.122, 2.675, 10.815], [0.074, 8.82, 5.922], [6.182, 8.06, 8.558], [6.534, 6.389, 6.531], [7.602, 4.289, 5.346], [2.514, 9.981, 6.015], [3.943, 3.288, 6.268], [7.42, 8.145, 12.366], [9.007, 8.393, 6.124], [7.915, 9.462, 11.611], [3.984, 0.674, 7.873], [2.973, 6.073, 6.436], [8.116, 2.613, 7.249], [3.692, 1.853, 5.513], [3.172, 6.926, 12.559], [1.705, 3.788, 9.649], [9.042, 3.619, 8.097], [3.614, 4.779, 5.614], [7.008, 1.477, 5.313], [5.557, 7.092, 11.078], [8.846, 6.849, 5.572], [1.332, 5.302, 11.727], [9.179, 4.677, 11.842], [8.65, 8.45, 7.723], [5.913, 5.393, 8.83], [3.901, 0.522, 9.466], [1.212, 8.815, 12.88], [10.324, 5.819, 12.112], [6.181, 1.349, 11.513], [5.494, 5.612, 10.421], [7.572, 0.147, 14.954], [3.921, 5.291, 10.579], [7.038, 2.917, 6.083], [7.788, 9.547, 9.997], [1.665, 5.462, 7.187], [6.886, 0.068, 12.181], [0.781, 5.012, 23.463], [6.718, 6.714, 17.728], [2.85, 3.247, 19.286], [8.421, 6.753, 21.454], [5.701, -0.242, 21.649], [5.721, 4.905, 16.131], [8.466, 1.502, 23.409], [4.334, 8.406, 19.751], [0.776, 1.512, 23.468], [5.525, 8.552, 18.076], [2.942, 6.777, 19.415], [0.314, 4.924, 18.106], [5.639, 4.93, 18.223], [0.774, 8.515, 23.469], [7.174, 3.253, 23.036], [8.189, 6.741, 19.331], [9.554, 8.542, 19.821], [4.297, -0.281, 17.862], [4.095, 6.724, 17.626], [7.099, 5.03, 19.613], [8.421, 3.251, 21.451], [8.466, 8.498, 23.414], [5.7, 3.258, 21.646], [1.923, 6.763, 23.04], [0.451, -0.24, 21.652], [2.845, -0.211, 19.304], [3.171, 6.769, 21.453], [4.254, 3.325, 17.766], [9.312, -0.588, 17.524], [8.421, -0.25, 21.456], [5.7, 6.761, 21.648], [9.529, 1.41, 19.663], [5.525, 1.539, 18.062], [0.449, 6.763, 21.653], [4.585, 1.508, 21.935], [7.172, 6.753, 23.039], [6.993, 1.424, 19.562], [6.738, 3.22, 17.928], [1.921, -0.237, 23.043], [8.47, 4.997, 23.409], [9.837, 1.507, 21.938], [4.304, 1.559, 19.733], [6.024, 1.506, 23.463], [3.217, 8.514, 23.414], [8.338, 5.29, 15.454], [1.805, 1.509, 19.379], [8.219, 3.186, 19.324], [0.349, 8.509, 18.282], [6.774, 6.559, 15.553], [1.48, -0.444, 17.74], [1.593, 6.913, 17.855], [8.193, -0.188, 19.339], [3.172, 3.261, 21.45], [3.222, 5.013, 23.404], [3.219, 1.516, 23.412], [9.839, 5.007, 21.937], [1.785, 5.041, 19.568], [9.55, 6.799, 17.789], [4.321, 5.072, 19.783], [9.835, 8.51, 21.94], [7.17, -0.247, 23.04], [7.041, 8.52, 19.442], [6.028, 5.006, 23.46], [4.589, 5.01, 21.932], [9.583, 5.055, 19.795], [0.451, 3.258, 21.652], [1.582, 3.395, 17.682], [1.768, 8.52, 19.747], [1.926, 3.26, 23.038], [4.584, 8.51, 21.939], [6.024, 8.506, 23.467], [3.172, -0.233, 21.457], [5.376, 0.048, 14.512], [3.166, 4.805, 15.691], [3.048, -0.135, 13.978], [0.908, 9.352, 10.339], [7.879, 9.526, 16.181], [6.073, 8.592, 15.954], [5.109, 1.608, 12.734], [1.244, 2.051, 12.056], [3.069, 2.506, 14.186], [6.81, -0.2, 17.659], [9.702, 6.351, 15.361], [2.915, 8.49, 13.53], [0.718, 5.579, 16.097], [0.4, 1.545, 17.547], [2.554, 6.337, 16.261], [5.169, 1.779, 15.924], [4.551, 3.579, 15.598], [10.11, 7.24, 11.317], [9.504, 3.378, 17.802], [5.052, 3.931, 13.816], [0.746, 1.309, 15.193], [8.542, 7.874, 15.462], [1.732, 1.244, 13.8]]}, "run_times": ["melt and quench of 2 cells with the learned potential PET-MAD, 64 runs (167 atoms): 3,027 to 7,310 s each on 4 vCPUs (AMD EPYC, Intel Xeon).", "r²SCAN relaxation, 128 runs (167 atoms): 113 to 884 s each on 16 vCPUs (AMD EPYC, Intel Xeon).", "HSE06 single point, 4 runs (167 atoms): 478 to 940 s each on 16 vCPUs (AMD EPYC, Intel Xeon)."]}